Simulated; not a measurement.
{"subject": "Diffusion of one Ir adatom at a close-packed step of V(110)", "series": ["Adatoms at a close-packed step of V(110), in which the adatom changes", "Ir adatoms at a close-packed step of metals' bcc (110) faces, in which the substrate's metal changes"], "substrate": "The cell has V₈₀ and one adatom, in 10.25 × 11.07 Å at 90°, and is 24.1 Å high. It was cut from the bcc crystal (a = 2.959 Å in PBEsol), with close-packed rows along x, and its lowest 40 atoms are held. The slab is the vicinal (5 4 1) face, whose straight steps have no kinks and lie only four or five rows apart. In PBEsol the slab's moments of over 0.3 μB are all parallel. The clean slab was relaxed in each semilocal method, also from one random shake, which found nothing lower by over 0.02 eV. No other reconstruction was tried, whatever the real face does.", "method": {"PBEsol": "Plane-wave PAW in the DFT code, with a cutoff of 420 eV (the middle of a smooth one), 3 × 3 k-points centred on Γ, Gaussian smearing of 0.15 eV extrapolated to zero, and a dipole correction. Spin is collinear, with a free moment. Each site and saddle is converged to 0.03 eV/Å on DFT's own forces, and each saddle's DFT curvature along its path is negative or nearly zero, unless a doubt says otherwise. Forces had an SCF tolerance of 1e-6 eV an atom, which is looser than the default. Each energy had the default, and the program's search for lower electronic states. In a magnetic slab that search keeps the order of the slab's moments.", "r²SCAN+rVV10": "Converged in the same way at its own lattice constant (+0.6%), with a cutoff of 570 eV. PBEsol's points didn't give its barriers, so it had a search of its own, from those paths.", "RPBE": "Converged in the same way at its own lattice constant (+2.1%), with a cutoff of 420 eV. Its points began at PBEsol's, and it had no search of its own for other sites or paths.", "search": "The learned potential PET-OMat-S v1.0.0 and then PET-OMAD-S v1.0.0, corrected to this case's 46 PBEsol points, proposed the structures. From 21 unlike places it found 4 sites and traced 3 paths between sites, and 2 exchanges with one surface atom, of which DFT followed the lowest if it came within about 0.6 eV of the hops. Every energy here is DFT's, but which sites a saddle joins, and the stability of each point in other directions, rest on that corrected potential.", "left_out": "The energies have no zero-point or thermal part, and no spin–orbit coupling. The cell is neutral, and the surface has no defects but those named."}, "known_errors": ["Against 5 measured barriers along steps, r²SCAN+rVV10's median error is 35% (0.27 eV), and against 10 measured Ehrlich–Schwoebel barriers it is 0.15 eV (120% of their mean size), with 0.68 eV the worst. PBEsol's are 39% and 136%, and RPBE's 30% and 98%. Always guessing the median measured value would err by 18% and 0.05 eV (44%), so both miss our marks. It was noticed afterwards that one measured descent probably counts from a trap at the step's brink. Counted so, r²SCAN+rVV10's median error falls to 0.10 eV (85%), which still misses. Real steps have kinks, at which descent can be easier. On flat faces, mostly of metals, r²SCAN+rVV10's barriers have a median error of 26% against 87 measurements, which misses our mark of 20%.", "Against 26 measured adsorption energies of metal atoms, nearly all on metals, r²SCAN+rVV10's median error is 26% (0.53 eV; always guessing the measured median gives 15%), and it binds too strongly in 21. That misses our mark of 10%.", "A harder search from other starts, begun on another potential, was made for 7 random cases of this sort (1 slower one had not ended, and may do worse). It changed none of 27 barriers by over 0.03 eV, and 1 more had a value in only one of the searches. Rearranged structures are only met by chance, and it met one over 0.1 eV below the usual search's lowest in none of those cases.", "In 4 random cases at steps, one more layer with a finer k-mesh and more vacuum changed barriers by a mean of 0.02 eV (4% of their mean size) and at most 0.05 eV, and adsorption energies by a mean of 0.01 eV (1% or less of their mean size) and at most 0.01 eV. It changed one case's Ehrlich–Schwoebel barriers by more, from +0.09 to -0.06 eV by a hop, and from -0.07 to -0.16 by exchange. Wider terraces weren't tried. "], "meanings": "An adsorption energy is from the clean slab and the free atom, and is negative where the atom binds. The terrace's hop runs along the step, between the first and second rows behind the edge's own. A barrier for descending counts from the lowest site at the brink, or from the terrace's if the brink has none. An Ehrlich–Schwoebel barrier is the descent's saddle less that of the terrace's hop. In an exchange the adatom takes the place of an atom of the edge, and pushes it out to the step's foot. Exchange on the terrace and along the foot isn't covered, though on some (100) faces it is the terrace's easier move.", "doubts": ["Some of these results are doubtful; see the notes after them."], "energies_eV": {"barrier for hopping on the terrace": {"PBEsol": 0.438, "RPBE": 0.439}, "barrier for hopping along the step's foot": {"PBEsol": 0.472, "r²SCAN+rVV10": 0.534, "RPBE": 0.471}, "barrier for descending by a hop": {"PBEsol": 1.722, "r²SCAN+rVV10": 1.971, "RPBE": 1.663}, "Ehrlich–Schwoebel barrier, by a hop": {"PBEsol": 1.411, "RPBE": 1.383}, "barrier for descending by exchange": {"PBEsol": 0.313, "r²SCAN+rVV10": 0.318, "RPBE": 0.397}, "Ehrlich–Schwoebel barrier, by exchange": {"PBEsol": 0.003, "RPBE": 0.118}, "energy at the step's foot, from the terrace": {"PBEsol": -0.753, "RPBE": -0.489}, "adsorption energy at the step's foot": {"PBEsol": -9.441, "r²SCAN+rVV10": -8.533, "RPBE": -7.827}}, "not_found": ["r²SCAN+rVV10 has no barrier for hopping on the terrace, as its search found no stable site or no path for that."], "agreement_between_methods": ["The barrier for hopping along the step's foot spans 0.063 eV among these 3 methods, or 13% of their mean size.", "The adsorption energy at the step's foot spans 1.614 eV among these 3 methods, or 19% of their mean size.", "Of descent by a hop and descent by exchange, descent by exchange is lower in PBEsol, r²SCAN+rVV10 and RPBE.", "They agree on the sign of each energy that more than one of them gives."], "rates_per_second": {"about": "At 25, 100, 250 and 400 °C, for crossing one copy of that saddle from the site that its barrier counts from, by transition-state theory with no tunnelling or recrossing. Every method takes PBEsol's prefactors, which treat the adatom alone, on a held slab, as a quantum harmonic oscillator. The prefactors haven't been checked against measurements, and an error of 0.1 eV in a barrier changes a rate 49-fold at 25 °C and 5.6-fold at 400 °C.", "hopping on the terrace": {"prefactor": "1.4e12, 1.4e12, 1.4e12, 1.4e12 (from vibrations of 1.4, 3.1 and 5.2 THz at the site, and 3.0 and 5.2 THz across the saddle)", "PBEsol": "5.6e4, 1.7e6, 8.5e7, 7.4e8", "RPBE": "5.4e4, 1.7e6, 8.3e7, 7.3e8", "fastest_over_slowest": "1, 1, 1, 1"}, "hopping along the step's foot": {"prefactor": "1.9e12, 1.9e12, 1.9e12, 1.9e12 (from vibrations of 2.0, 2.6 and 4.5 THz at the site, and 2.8 and 4.6 THz across the saddle)", "PBEsol": "2.0e4, 7.8e5, 5.3e7, 5.4e8", "r²SCAN+rVV10": "1.8e3, 1.1e5, 1.3e7, 1.9e8", "RPBE": "2.0e4, 8.1e5, 5.4e7, 5.5e8", "fastest_over_slowest": "12, 7.1, 4, 3"}, "descending by a hop": {"prefactor": "1.4e12, 1.4e12, 1.4e12, 1.4e12 (from vibrations of 1.5, 2.9 and 5.1 THz at the site, and 3.1 and 5.0 THz across the saddle)", "PBEsol": "1.1e-17, 7.7e-12, 3.6e-5, 1.8e-1", "r²SCAN+rVV10": "6.7e-22, 3.3e-15, 1.4e-7, 2.4e-3", "RPBE": "1.1e-16, 4.8e-11, 1.3e-4, 4.9e-1", "fastest_over_slowest": "1.6e5, 1.4e4, 9.3e2, 2.0e2"}, "descending by exchange": {"prefactor": "1.4e12, 1.4e12, 1.4e12, 1.4e12 (assumed to be that for hopping on the terrace, so these rates may be tenfold off or more)", "PBEsol": "7.2e6, 8.4e7, 1.4e9, 6.4e9", "r²SCAN+rVV10": "6.0e6, 7.2e7, 1.2e9, 5.9e9", "RPBE": "2.8e5, 6.1e6, 2.1e8, 1.5e9", "fastest_over_slowest": "26, 14, 6.4, 4.3"}}, "sites_and_saddles_in_PBEsol": {"terrace site": {"nearest_neighbours_A": "1 V at 2.29, 1 V at 2.30, 1 V at 2.58, 1 V at 2.66", "distance_beyond_the_edge's_row_A": -3.58, "height_over_the_edge's_row_A": 1.83, "most_displaced_atom_of_the_slab": "V, by 0.16 Å", "adatom's_Bader_charge_e": -1.06, "adatom's_Hirshfeld_moment_muB_along_the_top_layer's": 0.0, "change_in_the_work_function_eV": -0.15, "atoms_around_the_adatom_A": "Ir 0.00 0.00 0.00; V -0.83 -1.58 -1.45; V 0.95 0.89 -1.90; V -1.64 0.89 -1.78; V 1.71 -1.51 -1.37; V 0.06 -0.68 -3.64; V 0.09 3.23 -2.24; V -3.38 -1.50 -1.44; V 3.50 0.83 -1.87; V 0.14 -3.98 -1.15"}, "saddle on the terrace": {"energy_over_the_terrace_site_eV": 0.438, "nearest_neighbours_A": "1 V at 2.26, 1 V at 2.27", "distance_beyond_the_edge's_row_A": -3.55, "height_over_the_edge's_row_A": 1.85, "most_displaced_atom_of_the_slab": "V, by 0.32 Å", "adatom's_Bader_charge_e": -1.04, "adatom's_Hirshfeld_moment_muB_along_the_top_layer's": 0.0, "change_in_the_work_function_eV": -0.12, "adatom's_rough_share_of_the_motion_along_the_path": 0.9, "atoms_around_the_adatom_A": "Ir 0.00 0.00 0.00; V 0.54 -1.63 -1.48; V -0.51 1.03 -1.96; V -1.98 -1.36 -1.35; V 2.02 0.82 -1.76; V 3.01 -1.55 -1.44; V -3.00 0.96 -1.89; V -1.27 -0.64 -3.64; V 1.29 -0.64 -3.64; V -1.15 -3.74 -1.20; V 1.31 3.22 -2.27"}, "site at the brink": {"energy_over_the_terrace_site_eV": 0.127, "nearest_neighbours_A": "1 V at 2.29, 1 V at 2.32, 1 V at 2.54, 1 V at 2.67", "distance_beyond_the_edge's_row_A": -1.07, "height_over_the_edge's_row_A": 1.76, "most_displaced_atom_of_the_slab": "V, by 0.17 Å", "adatom's_Bader_charge_e": -1.07, "adatom's_Hirshfeld_moment_muB_along_the_top_layer's": 0.0, "change_in_the_work_function_eV": -0.06, "atoms_around_the_adatom_A": "Ir 0.00 0.00 0.00; V -0.69 -1.55 -1.54; V 1.01 0.96 -1.85; V -1.58 0.94 -1.76; V 1.85 -1.31 -1.40; V 0.17 -0.63 -3.62; V -3.25 -1.26 -1.50; V 0.13 3.32 -2.28; V 3.56 0.88 -1.82"}, "saddle of the descent by a hop": {"energy_over_the_terrace_site_eV": 1.849, "nearest_neighbours_A": "1 V at 2.22, 1 V at 2.24", "distance_beyond_the_edge's_row_A": 0.69, "height_over_the_edge's_row_A": 1.42, "most_displaced_atom_of_the_slab": "V, by 0.40 Å", "adatom's_Bader_charge_e": -0.87, "adatom's_Hirshfeld_moment_muB_along_the_top_layer's": 0.0, "change_in_the_work_function_eV": 0.01, "adatom's_rough_share_of_the_motion_along_the_path": 0.86, "atoms_around_the_adatom_A": "Ir 0.00 0.00 0.00; V 1.49 0.50 -1.58; V -1.47 0.48 -1.61; V 0.37 2.67 -1.71; V 0.32 -1.21 -2.94; V -0.46 1.20 -3.58; V -2.29 -1.25 -3.18; V -2.36 2.87 -1.86"}, "saddle of the descent by exchange": {"energy_over_the_terrace_site_eV": 0.44, "nearest_neighbours_A": "1 V at 2.32, 1 V at 2.40, 1 V at 2.49, 1 V at 2.61, 1 V at 2.62", "distance_beyond_the_edge's_row_A": -0.7, "height_over_the_edge's_row_A": 0.82, "most_displaced_atom_of_the_slab": "V, by 1.41 Å, with its neighbours 1 V at 2.11, 1 Ir at 2.32, 1 V at 2.41 Å", "adatom's_Bader_charge_e": -1.37, "adatom's_Hirshfeld_moment_muB_along_the_top_layer's": 0.01, "change_in_the_work_function_eV": 0.11, "adatom's_rough_share_of_the_motion_along_the_path": 0.56, "atoms_around_the_adatom_A": "Ir 0.00 0.00 0.00; V -0.12 -2.24 -0.60; V -1.22 1.78 -1.06; V 1.57 1.66 -0.98; V 0.58 -0.08 -2.55; V 2.39 -0.90 -0.61; V -2.66 -0.70 -0.73; V -1.97 0.00 -2.75; V -1.16 -2.52 -2.41; V 1.56 -2.49 -2.31; V -0.23 2.38 -3.16; V 3.17 -0.06 -2.70; V -3.73 1.59 -0.99"}, "site at the step's foot": {"energy_over_the_terrace_site_eV": -0.753, "nearest_neighbours_A": "1 V at 2.30, 1 V at 2.47, 1 V at 2.54, 1 V at 2.68, 1 V at 2.69, 1 V at 2.74", "distance_beyond_the_edge's_row_A": 2.33, "height_over_the_edge's_row_A": -0.12, "most_displaced_atom_of_the_slab": "V, by 0.15 Å", "adatom's_Bader_charge_e": -1.29, "adatom's_Hirshfeld_moment_muB_along_the_top_layer's": 0.0, "change_in_the_work_function_eV": 0.08, "atoms_around_the_adatom_A": "Ir 0.00 0.00 0.00; V 0.71 0.74 -2.06; V -1.02 -1.70 -1.47; V -1.00 2.33 -0.23; V 1.58 -1.65 -1.40; V 1.46 2.24 -0.29; V -1.89 0.69 -1.86; V 3.25 0.72 -1.88; V -0.17 -0.85 -3.73; V -0.20 3.10 -2.40; V -0.15 -4.03 -1.07; V -3.56 -1.67 -1.45"}, "saddle along the step's foot": {"energy_over_the_terrace_site_eV": -0.28, "nearest_neighbours_A": "1 V at 2.27, 1 V at 2.42, 1 V at 2.44", "distance_beyond_the_edge's_row_A": 2.28, "height_over_the_edge's_row_A": -0.13, "most_displaced_atom_of_the_slab": "V, by 0.24 Å", "adatom's_Bader_charge_e": -1.27, "adatom's_Hirshfeld_moment_muB_along_the_top_layer's": 0.0, "change_in_the_work_function_eV": 0.1, "adatom's_rough_share_of_the_motion_along_the_path": 0.89, "atoms_around_the_adatom_A": "Ir 0.00 0.00 0.00; V -0.37 0.73 -2.12; V 0.66 -1.80 -1.48; V 0.44 2.39 -0.19; V 2.16 0.67 -1.77; V -1.88 -1.69 -1.37; V -1.98 2.25 -0.26; V -2.88 0.65 -1.89; V 2.99 2.32 -0.24; V 3.16 -1.75 -1.40; V -1.16 -0.94 -3.71; V 1.43 -0.88 -3.69; V -1.21 3.08 -2.39; V 1.35 3.06 -2.37"}}, "clean_surface": {"work_function_eV": {"PBEsol": 4.48, "r²SCAN+rVV10": 4.45, "RPBE": 4.24}, "largest_Hirshfeld_moment_of_an_atom_muB": {"PBEsol": 0.64, "r²SCAN+rVV10": 2.31, "RPBE": 1.67}}, "free_atom": {"moment_muB": {"PBEsol": 3.0, "r²SCAN+rVV10": 3.0, "RPBE": 3.0}}, "notes_on_the_results": {"doubts": ["For the saddle along the step's foot, the program warned in r²SCAN+rVV10 of reoriented spins.", "For the clean slab, the program warned in RPBE of saddle point.", "For the saddle on the terrace, the program warned in RPBE that it couldn't confirm the electronic state as the lowest."]}, "run_times": ["r²SCAN+rVV10 relaxation of a bulk metal in the DFT code (1 atoms): 10 s on 8 vCPUs (AMD EPYC).", "r²SCAN+rVV10 relaxation of a clean slab (80 atoms): 12,886 s on 16 vCPUs (AMD EPYC).", "PBEsol relaxation of a bulk metal in the DFT code (1 atoms): 11 s on 8 vCPUs (AMD EPYC).", "PBEsol relaxation of a clean slab, 2 runs (80 atoms): 578 to 2,533 s each on 16 vCPUs (Intel Xeon).", "search for sites and paths on the learned potential PET-OMat-S v1.0.0 (81 atoms): 239 s on 8 vCPUs (AMD EPYC).", "PBEsol single points that steer the search in the DFT code, 7 runs (81 atoms): 20 to 44 s each on one H100.", "search for sites and paths on the learned potential PET-OMAD-S v1.0.0, corrected to the DFT points so far, 8 runs (81 atoms): 152 to 696 s each on 8 vCPUs (AMD EPYC, Intel Xeon).", "PBEsol points that settle a minimum, and its search for lower states, in the DFT code, 3 runs (81 atoms): 56 to 68 s each on one H100.", "PBEsol points that settle a saddle, and its search for lower states, in the DFT code, 5 runs (81 atoms): 61 to 112 s each on one H100.", "PBEsol single point of a clean slab, with the search for lower states, in the DFT code (80 atoms): 1,131 s on 16 vCPUs (Intel Xeon 6975P-C).", "PBEsol states of a free atom in the DFT code (1 atoms): 30 s on 8 vCPUs (AMD EPYC).", "PBEsol single points for the adatom's vibrations in the DFT code, 6 runs (81 atoms): 31 to 52 s each on one H100.", "r²SCAN+rVV10 single point of a clean slab, with the search for lower states, in the DFT code (80 atoms): 50 s on one H100.", "r²SCAN+rVV10 states of a free atom in the DFT code (1 atoms): 242 s on 8 vCPUs (AMD EPYC).", "r²SCAN+rVV10 points that settle a minimum, and its search for lower states, in the DFT code, 4 runs (81 atoms): 114 to 192 s each on one H100.", "r²SCAN+rVV10 points that settle a saddle, and its search for lower states, in the DFT code, 7 runs (81 atoms): 115 to 237 s each on one H100.", "r²SCAN+rVV10 single points that steer the search in the DFT code, 3 runs (81 atoms): 39 to 85 s each on one H100.", "RPBE relaxation of a bulk metal in the DFT code (1 atoms): 10 s on 8 vCPUs (AMD EPYC).", "RPBE relaxation of a clean slab, 2 runs (80 atoms): 607 to 1,824 s each on 16 vCPUs (AMD EPYC 9755, Intel Xeon 6975P-C).", "RPBE single point of a clean slab, with the search for lower states, in the DFT code (80 atoms): 1,165 s on 16 vCPUs (Intel Xeon 6975P-C).", "RPBE states of a free atom in the DFT code (1 atoms): 49 s on 8 vCPUs (AMD EPYC).", "RPBE points that settle a minimum, and its search for lower states, in the DFT code, 3 runs (81 atoms): 103 to 153 s each on one H100.", "RPBE points that settle a saddle, and its search for lower states, in the DFT code, 5 runs (81 atoms): 111 to 219 s each on one H100."]}